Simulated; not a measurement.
{"formula": "Ba2Ag3AlGe4", "space_group": "P-4m2", "property": "plasma frequency and Fermi velocity", "method": {"name": "r²SCAN", "program": "The DFT code and BoltzTraP2 26.3.1", "known_error": "In our tests on 28 metals, its plasma frequencies missed the measured ones by 13% in the median and were mostly too high, most of all in the magnets Fe and FeSn, at 1.7 and 2.6 times the measured."}, "notes": ["BoltzTraP2 interpolated the bands from 594 irreducible k-points. The sums over the Fermi surface are at 300 K, without spin–orbit coupling. The plasma frequency is Drude's, unscreened. All electrons are taken to have one mean free path λ, which isn't calculated. Correlations that make electrons heavier are left out."], "structure": {"cell": {"a": 4.492, "c": 11.349}, "sites": [["Ba", "2g", 0, 0.5, 0.252], ["Ag", "1a", 0, 0, 0], ["Ag", "2g", 0, 0.5, 0.6306], ["Al", "1b", 0.5, 0.5, 0], ["Ge", "1c", 0.5, 0.5, 0.5], ["Ge", "1d", 0, 0, 0.5], ["Ge", "2g", 0, 0.5, 0.8683]], "relaxed_in": "r²SCAN", "starting_structure": "a calculated one from the Alexandria database"}, "values": {"plasma_frequency_eV": 4.08, "rms_fermi_velocity_1e5_m_per_s": 6.45, "resistivity_times_mean_free_path_1e-16_ohm_m2": 21.0, "lowest_plasma_frequency_eV": 2.18, "highest_plasma_frequency_eV": 4.76, "resistivity_times_mean_free_path_along_best_axis_1e-16_ohm_m2": 16.2, "resistivity_times_mean_free_path_along_worst_axis_1e-16_ohm_m2": 52.1}, "ground_state": {"method": "r²SCAN", "program": "dft", "energy_above_hull_meV_per_atom": 67, "magnetic_order": "none"}, "notes_on_the_results": {"notes": ["The plasma frequency is 4.76 eV in the ab plane and 2.18 along c, with a root mean square of 4.08. On their own k-mesh, these sums have 0.35 states per eV and atom at the Fermi level.", "The resistivity times λ is 16.2 × 10⁻¹⁶ Ω m² in the ab plane and 52.1 along c, with a harmonic mean of 21.0."]}, "run_times": {"this_property": ["r²SCAN single point with band energies (10 atoms, 196 k-points, bands at 45 k-points): 26 s on 4 vCPUs (AMD EPYC).", "r²SCAN single point with band energies, 6 runs (10 atoms, 196 k-points): from 14 s (bands at 105 k-points) to 33 s (bands at 320 k-points) on 16 vCPUs (AMD EPYC), summing to 2.6 min.", "BoltzTraP2, band interpolation and Boltzmann transport, 4 runs (10 atoms): from 3 s (4 bands, 45 irreducible k-points) to 9 s (5 bands, 594 irreducible k-points) on 4 vCPUs, summing to 22 s.", "Together these used 45 vCPU-minutes."]}}